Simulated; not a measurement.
{"material": "amorphous Si₇₄Mg₂₆ oxide", "family": "silicate glasses and oxynitrides", "design": {"base": "Si", "second": "Mg", "second_percent": 26, "third": null, "third_percent": 0, "fourth": null, "fourth_percent": 0, "nitrogen": 0}, "nominal_atomic_percent": {"Mg": 9.49, "O": 63.5, "Si": 27.01}, "method": "One cell of this glass, which learned potentials quenched from the melt and DFT then relaxed. One cell's values scatter about the glass's. Springs kept the hot anions from pairing. So fast a quench leaves more disorder than a real glass has, and the composition may really crystallise or unmix. VASP then calculated the cells in r²SCAN+rVV10 at one k-point, without spin. A cell counts as relaxed if no force is over 0.15 eV/Å. A learned potential proposes how the ions follow a strain or a field, and directions in which it slides are pinned. That can leave one cell's modulus a fifth too high. The moduli are Voigt's averages, an upper bound. Neighbours are counted within 1.32 times the cation's usual distance to its three nearest anions, and their means are over the cations. The mean bond length averages each kind of bond's median. The formation energy is from the elements' crystals and molecules, whose runs had their own cutoff and k-meshes, with no correction. The electrons' responses are plain r²SCAN's. The spectrum is of independent electrons on a finer mesh, with the empty bands raised by HSE06's shift. Tauc's line is fitted where α is 30,000 to 200,000 per cm, and no gap is given where it ends well below the cells' lowest transitions. The index is at 633 nm, from ε∞ in a finite field, with that spectrum's dispersion.", "check_against_measurements": {"summary": "Against measurements on dense films and bulk glasses of oxides and oxynitrides, this method's mean error, and its root-mean-square error in a change, were: density 1% low and 5% (45 cases); Young's modulus 18% low and 21% (29 cases); index 1% high and 3% (34 cases); dielectric constant κ 3% low and 37% (76 cases); Tauc gap 13% low and 23% (31 cases, and 1 with no value). Over amorphous materials of all sorts, they were 1% high and 2% for 50 bond lengths, and 1% high and 13% for 53 coordination numbers. No formation energy or thermal conductivity was compared.", "properties": {"density": {"bar": "met", "least_change_taken_as_resolved": "12%"}, "Young's modulus": {"bar": "missed, with an error in a change of 21% (23% among films), against a bar of 11% and 64% for predicting no change", "least_change_taken_as_resolved": "26%"}, "refractive index": {"bar": "missed, with an error in a change of 4.1% among films, against a bar of 3.5% and 19% for predicting no change", "least_change_taken_as_resolved": "7%"}, "dielectric constant κ": {"bar": "missed, with an error in a change of 37% (45% among films), against a bar of 15% and 90% for predicting no change", "least_change_taken_as_resolved": "45%"}, "Tauc gap": {"bar": "missed, with an error in a change of 23%, against a bar of 9% and 39% for predicting no change", "least_change_taken_as_resolved": "26%"}, "mean bond length": {"bar": "missed, with an error in a change of 2.7% among films, against a bar of 2% and 22% for predicting no change", "least_change_taken_as_resolved": "4%"}, "mean coordination number": {"bar": "missed, with an error in a change of 13% (15% among films), against a bar of 10% and 69% for predicting no change", "least_change_taken_as_resolved": "17%"}}}, "atoms_in_the_cell": {"Mg": 10, "O": 64, "Si": 27}, "density_g_per_cm3": 2.409, "youngs_modulus_gpa": 68.714, "mean_coordination": 4.054, "mean_bond_length_angstrom": 1.729, "formation_energy_ev_per_atom": -2.945, "static_dielectric_constant": 5.204, "refractive_index": 1.515, "tauc_gap_ev": 6.226, "bulk_modulus_gpa": 43.439, "shear_modulus_gpa": 27.789, "electronic_dielectric_constant": 2.267, "hse06_gap_between_levels_at_gamma_ev": 5.289, "failures": [], "structure_from_the_learned_potential": {"cubic_cell_side_angstrom": 11.216, "positions_angstrom": {"Mg": [[3.601, 11.033, 8.418], [0.964, 8.346, 3.092], [9.865, 8.542, 6.039], [11.024, 6.52, 8.844], [10.328, 9.958, 8.641], [8.195, 1.405, 2.398], [7.781, 10.368, 4.025], [3.917, 3.23, 2.657], [5.304, 8.079, 8.222], [2.677, 2.323, 5.12]], "O": [[6.236, 2.84, 5.867], [5.367, 4.061, 8.013], [6.9, 2.387, 3.312], [7.724, 7.874, 11.012], [4.632, 0.436, 1.467], [4.623, 0.479, 6.998], [7.206, 4.512, 9.897], [10.008, 4.642, 6.203], [2.321, 3.032, 6.839], [9.076, 5.738, 0.161], [2.071, 0.367, 0.955], [10.681, 3.996, 3.754], [6.428, 0.393, 5.021], [10.706, 10.411, 6.816], [2.702, 5.105, 0.59], [2.412, 7.42, 6.46], [1.309, 9.007, 0.528], [1.009, 6.626, 2.213], [11.051, 8.378, 9.578], [8.361, 8.588, 4.611], [8.188, 7.22, 2.277], [9.367, 0.327, 3.721], [9.782, 0.953, 9.319], [7.446, 4.994, 6.781], [4.786, 4.343, 10.517], [0.862, 5.737, 5.127], [8.96, 1.389, 0.693], [7.156, 10.958, 2.285], [8.479, 10.331, 10.513], [2.039, 10.186, 6.471], [8.896, 2.986, 7.83], [6.895, 6.307, 4.248], [3.713, 9.093, 7.998], [8.812, 8.986, 7.758], [6.593, 9.303, 9.151], [3.424, 2.593, 0.657], [3.682, 0.556, 10.105], [10.944, 10.903, 11.065], [2.036, 3.19, 3.425], [0.504, 4.138, 1.372], [5.945, 9.732, 0.365], [5.058, 5.243, 5.623], [5.28, 9.452, 2.978], [0.24, 2.893, 8.429], [0.195, 10.418, 2.406], [2.419, 3.672, 9.529], [1.271, 5.335, 7.817], [0.636, 6.392, 10.879], [11.198, 1.8, 2.54], [5.049, 4.678, 3.005], [11.029, 7.241, 7.025], [2.685, 9.064, 3.117], [7.33, 0.164, 7.558], [4.369, 2.015, 4.189], [5.578, 6.473, 9.044], [9.323, 5.434, 8.679], [4.116, 9.072, 5.334], [9.597, 6.397, 4.342], [0.704, 0.446, 4.713], [10.142, 8.057, 0.854], [9.65, 3.44, 10.263], [6.292, 9.443, 6.687], [0.207, 9.021, 4.805], [4.423, 7.084, 3.756]], "Si": [[1.215, 5.582, 1.063], [0.218, 7.996, 11.087], [4.06, 8.655, 3.735], [0.568, 3.299, 2.77], [0.608, 10.32, 5.687], [10.574, 5.196, 4.792], [5.718, 10.481, 1.805], [8.771, 7.197, 0.809], [1.132, 6.455, 6.55], [3.498, 0.923, 0.398], [0.884, 10.535, 0.935], [3.065, 8.912, 6.531], [7.458, 9.773, 7.811], [5.337, 5.789, 4.068], [9.469, 0.384, 10.865], [10.919, 0.453, 3.391], [7.191, 9.343, 10.674], [5.973, 4.274, 6.536], [9.985, 2.529, 8.947], [5.96, 1.99, 4.498], [6.007, 11.154, 6.535], [1.637, 3.686, 8.088], [8.868, 4.518, 7.304], [3.294, 3.928, 10.864], [8.745, 4.769, 10.14], [8.202, 7.142, 3.894], [5.716, 4.938, 9.343]]}}, "structure_relaxed_by_dft": {"cubic_cell_side_angstrom": 11.176, "positions_angstrom": {"Mg": [[3.514, 11.019, 8.337], [0.928, 8.28, 3.135], [9.826, 8.527, 6.019], [10.995, 6.51, 8.805], [10.224, 9.928, 8.619], [8.196, 1.414, 2.393], [7.755, 10.342, 4.02], [3.872, 3.232, 2.648], [5.259, 8.002, 8.226], [2.677, 2.239, 5.084]], "O": [[6.18, 2.85, 5.839], [5.35, 4.007, 8.03], [6.92, 2.416, 3.308], [7.748, 7.809, 10.905], [4.673, 0.456, 1.38], [4.557, 0.5, 6.925], [7.221, 4.443, 9.888], [9.965, 4.652, 6.167], [2.369, 3.014, 6.787], [9.071, 5.679, 0.211], [2.093, 0.346, 1.026], [10.629, 3.957, 3.728], [6.407, 0.408, 4.989], [10.63, 10.432, 6.817], [2.697, 5.101, 0.597], [2.413, 7.415, 6.413], [1.326, 8.972, 0.501], [0.968, 6.586, 2.212], [10.986, 8.363, 9.539], [8.335, 8.564, 4.596], [8.102, 7.229, 2.252], [9.341, 0.317, 3.74], [9.795, 0.926, 9.276], [7.413, 4.977, 6.802], [4.803, 4.293, 10.543], [0.858, 5.739, 5.072], [8.87, 1.405, 0.65], [7.162, 10.925, 2.272], [8.484, 10.275, 10.422], [2.007, 10.188, 6.547], [8.897, 2.956, 7.79], [6.873, 6.275, 4.263], [3.714, 9.065, 7.975], [8.751, 8.941, 7.691], [6.556, 9.24, 9.096], [3.376, 2.585, 0.663], [3.569, 0.574, 10.036], [10.913, 10.894, 11.091], [2.012, 3.147, 3.41], [0.497, 4.099, 1.34], [5.973, 9.654, 0.364], [5.027, 5.278, 5.679], [5.238, 9.456, 2.95], [0.293, 2.854, 8.365], [0.202, 10.339, 2.439], [2.439, 3.695, 9.481], [1.286, 5.315, 7.755], [0.631, 6.368, 10.824], [11.139, 1.762, 2.503], [4.988, 4.67, 3.064], [10.993, 7.226, 6.992], [2.642, 9.005, 3.052], [7.258, 0.165, 7.538], [4.359, 1.98, 4.126], [5.585, 6.416, 9.068], [9.314, 5.403, 8.665], [4.036, 9.153, 5.281], [9.569, 6.376, 4.263], [0.729, 0.468, 4.714], [10.113, 8.027, 0.869], [9.693, 3.41, 10.218], [6.231, 9.41, 6.621], [0.229, 9.013, 4.839], [4.417, 7.105, 3.802]], "Si": [[1.197, 5.556, 1.05], [0.216, 7.974, 11.042], [4.02, 8.662, 3.704], [0.553, 3.261, 2.74], [0.597, 10.325, 5.72], [10.534, 5.178, 4.748], [5.727, 10.453, 1.773], [8.746, 7.156, 0.806], [1.135, 6.442, 6.503], [3.472, 0.924, 0.384], [0.901, 10.48, 0.971], [3.046, 8.912, 6.513], [7.394, 9.727, 7.751], [5.3, 5.792, 4.111], [9.442, 0.388, 10.826], [10.89, 0.433, 3.395], [7.197, 9.28, 10.602], [5.938, 4.266, 6.551], [10.001, 2.5, 8.894], [5.946, 2.001, 4.462], [5.949, 11.125, 6.491], [1.676, 3.676, 8.031], [8.848, 4.498, 7.289], [3.288, 3.919, 10.834], [8.758, 4.721, 10.132], [8.16, 7.123, 3.87], [5.728, 4.877, 9.361]]}}, "run_times": ["melt and quench on the learned potential PET-MAD-S 1.6 (with VASP's single points, to correct its pressure), 6 runs (99 to 101 atoms): 4,742 to 7,083 s each on 4 vCPUs (AMD EPYC, Intel Xeon).", "r²SCAN+rVV10 relaxation in VASP, 6 runs (99 to 101 atoms): 214 to 867 s each on 16 vCPUs (AMD EPYC, Intel Xeon).", "r²SCAN response to a field in VASP, 4 runs (99 to 101 atoms): 795 to 1,487 s each on 16 vCPUs (AMD EPYC, Intel Xeon).", "r²SCAN response to a field in VASP (again, by damped steps, as the Born charges had missed their sum rule) (99 atoms): 2,618 s on 16 vCPUs (AMD EPYC).", "r²SCAN+rVV10 force constants in VASP, 4 runs (99 to 101 atoms): 373 to 743 s each on 16 vCPUs (AMD EPYC, Intel Xeon).", "r²SCAN+rVV10 elastic constants in VASP, 6 runs (99 to 101 atoms): 732 to 1,144 s each on 16 vCPUs (AMD EPYC, Intel Xeon).", "HSE06 levels in VASP, 4 runs (99 to 101 atoms): 128 to 178 s each on 16 vCPUs (AMD EPYC).", "r²SCAN optical spectrum in VASP, 4 runs (99 to 101 atoms): 324 to 607 s each on 16 vCPUs (AMD EPYC, Intel Xeon)."]}